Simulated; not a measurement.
{"formula": "K4CrPu3S8", "space_group": "R-3m", "property": "refractive index and optical absorption", "method": {"name": "r²SCAN+rVV10 by independent particles, moved to HSE06's gap, without excitons, local fields, phonons or spin–orbit coupling", "program": "dft", "known_error": "In our test on PbTe, whose gap spin–orbit coupling nearly closes, this method falsely made it a solar cell of 28% efficiency."}, "notes": ["Spin–orbit coupling, which is left out, splits a partly filled f shell, and may change the gap and this spectrum markedly.", "HSE06 can open a false gap in a magnetic chalcogenide, pnictide or intermetallic compound of V, Cr, Fe, Co or Ni that is really a metal, or make a real gap far too wide: in one of our tests three times the measured one.", "The onsets share the error of HSE06's gap. We have no test on such magnets, and in our tests on four magnetic dioxides of actinides HSE06 missed the measured gap by 0.3 eV on average.", "Coordinates of k are in the reciprocal axes of the conventional cell.", "The remaining notes are on the crystal's structure and ground state.", "A partly filled 5f shell has several states in r²SCAN, and a calculation can end in one that is up to 0.1 eV per atom above the lowest, with another gap and another ranking of the magnetic orders.", "r²SCAN puts the filled 5f levels of plutonium too high and the empty ones too low, so the real gap may be much wider than r²SCAN's.", "With spin–orbit coupling a gap in r²SCAN+rVV10 is usually too narrow, so it needn't be nearer the real one than the gap without.", "r²SCAN+rVV10 can choose the wrong magnetic order, or give one to a crystal that really has none."], "caution": "Some of these results are doubtful; see the notes after them.", "structure": {"cell": {"a": 8.025, "c": 21.668}, "sites": [["K", "3a", 0, 0, 0], ["K", "9e", 0.5, 0, 0], ["Cr", "3b", 0, 0, 0.5], ["Pu", "9d", 0.5, 0, 0.5], ["S", "6c", 0, 0, 0.237], ["S", "18h", 0.1545, 0.8455, 0.565]], "relaxed_in": "r²SCAN+rVV10", "starting_structure": "a calculated one from the Alexandria database"}, "values": {"refractive_index_at_long_wavelengths": 2.45, "electronic_permittivity": 5.99, "refractive_index_at_589_nm": 2.56, "refractive_index_at_589_nm_by_polarisation": {"across c": 2.8, "along c": 2.24}, "birefringence_at_long_wavelengths": 0.462, "birefringence_at_589_nm": 0.56, "abbe_number": null, "onset_of_direct_absorption_at_1_per_μm_eV": 1.69, "onset_above_band_gap_eV": 0.24, "onset_of_direct_absorption_at_10_per_μm_eV": 1.96, "direct_absorption_at_589_nm_per_μm": 28, "efficiency_of_an_ideal_solar_cell_0.5_μm_thick_by_direct_absorption_percent": 24.6}, "ground_state": {"method": "r²SCAN+rVV10", "program": "dft", "energy_above_hull_meV_per_atom": 45, "magnetic_order": "ferromagnetic", "kind_of_order_is_decided_in_this_method": false}, "notes_on_the_results": {"notes": ["Spin–orbit coupling takes much of r²SCAN+rVV10's gap, so this spectrum, which lacks it, may be far from the real one.", "Every transition is moved up by 1.20 eV, which makes the least direct gap 1.58 eV, as in HSE06. The band gap in HSE06 is 1.45 eV, and without phonons nothing is absorbed between the two. The calculated cell is nearly 4 copies of a smaller one, whose bands it folds together, so the least direct gap here may be an indirect gap of that smaller cell.", "The transition across r²SCAN+rVV10's least direct gap, at the zone-boundary point k = (0, 0.5, 1) in this cell's folded zone, is forbidden or nearly so: its Kane energy 2|p|²/m is under 0.01 eV. No transition at that point up to 3.0 eV higher has a mean Kane energy of 1 eV.", "Some polarisation reaches 1 per μm at 1.68 eV, and at 1.79 eV all of them do, a spread of 0.11 eV. By axis, it is first reached at 1.68 eV across c and 1.79 eV along c.", "Up to 9 eV, the mean ε₂, smoothed by 0.1 eV, has peaks of 6.2 at 2.1 eV, 3.9 at 2.9 eV and 5.5 at 5.6 eV.", "Light of 589 nm lies above the direct gap, so the index there is the real part of a complex one, which we haven't tested and which can change fast with the wavelength. The mean index doesn't rise from 656 nm to 486, where it is 3.22 and 2.41, so it has no Abbe number.", "Sunlight (AM1.5G) offers 30.7 mA/cm² above the band gap of 1.45 eV, of which a film 500 nm thick on a mirror, with no reflection at its front, absorbs 23.3 by direct transitions. With only the radiative loss of a perfect absorber with that gap, a film's efficiency would be 24.6%. That is as uncertain as the absorption near the edge.", "The shift exceeds the gap that it corrects, so the strength of the absorption near the edge is uncertain. Where that absorption is strong, the index is uncertain too, even at long wavelengths. In a magnet one shift for all transitions is crude, and those within an ion's own shell, which colour many such crystals, are missing. With Pu, spin–orbit coupling could lower the edge by anything from almost nothing to about 1.2 eV, and no value from this spectrum is corrected for that. If p, d or f levels of Pu form a band edge, spin–orbit coupling mixes them, which can brighten a weak or forbidden transition, though not one that parity forbids, and can shrink the spread between polarisations. r²SCAN+rVV10 misplaces the f levels of Pu, so the transitions from or to them are unreliable.", "The remaining notes are on the crystal's structure and ground state.", "The ground state's moments on plutonium are the spins alone, without the orbital moments that spin–orbit coupling brings. The real moments on plutonium, and their order, may be quite different, or they may vanish.", "The magnetic order is undecided, since the lowest states are too close to rank with confidence.", "The gap depends on the order: in r²SCAN+rVV10 and on the same k-points, another state, with opposed spins and no net moment, has a gap that is 0.08 eV wider."]}, "run_times": {"this_property": ["HSE06 single point with band energies, 2 runs (16 atoms, 25 k-points, bands at 3 k-points, spin-polarised): 3.2 to 3.4 min each on 16 vCPUs (AMD EPYC).", "PBEsol+U single point, 2 runs (16 atoms, 2×2×2 k-mesh, spin-polarised): 28 to 38 s each on 4 vCPUs (Intel Xeon).", "PBEsol+U search for the lowest filling of the orbitals (16 atoms, 2×2×2 k-mesh, spin-polarised, light settings): 2.0 min on 4 vCPUs (Intel Xeon).", "r²SCAN+rVV10 single point with independent-particle optics, 2 runs (16 atoms, 100 k-points, spin-polarised): 1.9 min (1 k-point for the optics, 62 empty bands) and 4.5 min (115 empty bands, k·p interpolation between the k-points) on 16 vCPUs.", "Together these used 3.7 vCPU-hours."]}}